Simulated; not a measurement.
{"formula": "CrIr5P", "space_group": "P4/mmm", "property": "electric field gradients and quadrupole couplings", "method": {"name": "r²SCAN", "program": "dft", "known_error": "These runs use the DFT code's usual PAW data, as the ground state did."}, "notes": ["The gradients are for atoms at rest. Vzz is the tensor's principal value of largest size. A coupling is the size of eQVzz/h, for the isotope's tabulated quadrupole moment Q (Stone, IAEA, INDC(NDS)-0833, 2021). A site's number counts its element's sites in the structure's order.", "Spin–orbit coupling is left out, which can move the gradients at and beside Ir. In our tests it moved some heavy elements' by next to nothing, and Bi's in Bi₂Se₃ by over half.", "The gradients are those of the magnetic state, whose order, uneven filling of the orbitals or slight distortion can give a site a gradient or an asymmetry that the structure's symmetry forbids. Where it makes a site's atoms differ, the largest is given. An NQR line leaves out the hyperfine field of that order, which would split it.", "The remaining notes are on the crystal's structure and ground state.", "r²SCAN puts the magnetic metals Cr, Fe and Co too low in energy beside many of their compounds, so one that has been made can seem unstable, most of all where that element is among its competing phases.", "r²SCAN can give a metal moments that are too large, or that the real one lacks, and can choose the wrong order."], "caution": "Some of these results are doubtful; see the notes after them.", "structure": {"cell": {"a": 3.87, "c": 6.56}, "sites": [["Cr", "1a", 0, 0, 0], ["Ir", "1c", 0.5, 0.5, 0], ["Ir", "4i", 0, 0.5, 0.2844], ["P", "1d", 0.5, 0.5, 0.5]], "relaxed_in": "r²SCAN", "starting_structure": "a calculated one from the Alexandria database"}, "values": {"sites": {"Cr": {"Vzz_1e21_V_per_m2": -1.09, "asymmetry": 0.0, "isotope": "53Cr", "quadrupole_coupling_size_MHz": 3.94, "highest_NQR_line_MHz": 1.97}, "Ir1": {"Vzz_1e21_V_per_m2": -15.5, "asymmetry": 0.0, "Vzz_axis": "along c", "isotope": "191Ir", "quadrupole_coupling_size_MHz": 305, "highest_NQR_line_MHz": 153}, "Ir2": {"Vzz_1e21_V_per_m2": -6.61, "asymmetry": 0.6, "Vzz_axis": "at right angles to c", "isotope": "191Ir", "quadrupole_coupling_size_MHz": 130, "highest_NQR_line_MHz": 68.9}, "P": {"Vzz_1e21_V_per_m2": 1.55, "asymmetry": 0.0}}}, "ground_state": {"method": "r²SCAN", "program": "dft", "energy_above_hull_meV_per_atom": 83, "magnetic_order": "ferromagnetic"}, "notes_on_the_results": {"notes": ["By Löwdin's projections in the DFT code, Ir1's d orbitals hold 7.90 electrons, and dxy + dx²−y² − (dxz + dyz)/2 − dz² is −0.12, with z along the axis of Vzz; Ir2's d orbitals hold 7.97 electrons, and dxy + dx²−y² − (dxz + dyz)/2 − dz² is +0.10, with z along the axis of Vzz. These counts move charge from anions to cations, so they compare only between sites with like neighbours, and to about 0.03 electron. A positive imbalance makes Vzz more positive, but uneven p orbitals, which aren't counted, often outweigh it.", "The gradient at Ir1 and Ir2 is less sure than the known error says.", "At Cr and P, a coarser mesh of k-points may change the gradient by up to a quarter, or by 0.04 × 10²¹ V/m² where it is small."]}, "run_times": {"this_property": ["r²SCAN single point with electric field gradients (7 atoms, 4,046 k-points, spin-polarised): 38 s on 16 vCPUs (Intel Xeon).", "r²SCAN single point with electric field gradients on a coarser k-mesh as a check (7 atoms, 1,960 k-points, spin-polarised): 63 s on 4 vCPUs (Intel Xeon).", "r²SCAN single point (7 atoms, 968 k-points, spin-polarised): 52 s on 4 vCPUs (Intel Xeon).", "Together these used 18 vCPU-minutes."]}}